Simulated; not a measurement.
{"formula": "Y3NiTe", "space_group": "C2/m", "property": "Bader charges", "method": {"name": "r²SCAN+rVV10, with Bader's analysis of the density", "program": "our DFT code", "known_error": "In our tests on over 100 crystals, our DFT code's and VASP's mean charges of an element differed by 0.01 e in the median, and by about 0.3 e at most, in perchlorates, where our DFT code's match a calculation with all the electrons."}, "notes": ["Sites are numbered by element in the order of the structure's list, and are given only where an element's atoms differ by 0.05 e or more.", "A Bader charge is not an oxidation state: in a salt it's usually smaller, and in an alloy it also counts how the atoms share the space.", "Our own script averages the atoms' charges, and gives any maximum of the density on a bond between two like atoms of a non-metal or metalloid to those atoms.", "Electrons between the atoms, as in an electride, count as an atom's unless the density has a maximum there.", "The values leave out spin–orbit coupling."], "caution": "The crystal's structure or ground state is in some doubt; see the notes after the results.", "values": {"mean_charges_e": {"Y": 1.19, "Ni": -1.96, "Te": -1.61}, "charges_of_unlike_sites_e": {"Y1": 1.22, "Y2": 1.51, "Y3": 0.83}, "mean_basin_volumes_Å3": {"Y": 20.8, "Ni": 25.9, "Te": 40.0}}, "structure": {"cell": {"a": 15.402, "b": 3.959, "c": 8.432, "beta": 91.91}, "sites": [["Y", "4i", 0.0405, 0, 0.2107], ["Y", "4i", 0.2548, 0, 0.7762], ["Y", "4i", 0.3931, 0, 0.4574], ["Ni", "4i", 0.2047, 0, 0.4283], ["Te", "4i", 0.3861, 0, 0.0709]], "relaxed_in": "r²SCAN+rVV10", "starting_structure": "a calculated one from the Alexandria database"}, "ground_state": {"method": "r²SCAN+rVV10", "program": "our DFT code", "energy_above_hull_meV_per_atom": 35, "magnetic_order": "antiferromagnetic", "kind_of_order_is_decided_in_this_method": false}, "notes_on_the_results": {"notes": ["The remaining notes are on the crystal's structure and ground state.", "The magnetic order is undecided, since the lowest states are too close to rank with confidence. DFT often gives a metal weak moments that the real one lacks, so this one's may not be real."]}, "run_times": {"this_property": ["Our DFT code, r²SCAN+rVV10 single point with Bader charges, 2 runs (20 atoms, 216 k-points, spin-polarised): 3.1 to 3.5 min each on 16 vCPUs (AMD EPYC)."]}}